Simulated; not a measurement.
{"formula": "Ni2Ge", "space_group": "P6_3/mmc", "property": "core-level shift in X-ray photoemission", "of": {"line": "Ge 3d", "reference": "germanium, in space group 227"}, "method": {"name": "r²SCAN without spin–orbit coupling, with a core electron lifted to the Fermi level on one atom in a supercell of 48 atoms, and the valence electrons relaxed (ΔSCF). Our own script subtracts the reference crystal's result", "program": "VASP 6.6.1, with our DFT code and pydefect 0.10.1 for a charged supercell's images", "known_error": "In our tests on 43 lines of metals it missed the measured shifts by 0.3 eV on average, and Pd's and Pt's in intermetallics were about 0.6 too high."}, "notes": ["The reference is counted from its valence band's top, so the shift is higher than it would be from its Fermi level, by up to its gap. The reference's hole is corrected for its periodic images, and that is subtracted with it.", "A positive shift is a higher binding energy than the reference's. The initial-state part is from the level's depth in the ground state, and the screening part is positive where the hole is screened less well than in the reference. Satellites, vibrations and surfaces are left out.", "The level's depth is from the crystal's own cell, and the screening part from two runs of the supercell with the same settings, with the hole and without. There the hole's atom is a species of its own, and the others may have softer PAW files.", "The reference was calculated at its measured structure.", "The remaining notes are on the crystal's structure and ground state.", "A real form can lie above another if it is made at high pressure or temperature. DFT can also misrank two forms, as r²SCAN puts rutile above anatase, and hcp Co above bcc."], "caution": "The crystal's structure or ground state is in some doubt; see the notes after the results.", "values": {"binding_energy_from_the_fermi_level_eV": 29.1, "binding_energy_shift_eV": -0.26, "initial_state_part_eV": 0.09, "screening_part_eV": -0.35, "counted_from": "the Fermi level", "reference_counted_from": "the valence band's top"}, "structure": {"cell": {"a": 3.979, "c": 5.034}, "sites": [["Ni", "2a", 0, 0, 0], ["Ni", "2c", "1/3", "2/3", 0.25], ["Ge", "2d", "1/3", "2/3", 0.75]], "relaxed_in": "r²SCAN", "starting_structure": "a calculated one from the Materials Project"}, "ground_state": {"method": "r²SCAN", "program": "our DFT code", "energy_above_hull_meV_per_atom": 33, "magnetic_order": "none"}, "notes_on_the_results": {"notes": ["The remaining notes are on the crystal's structure and ground state.", "Another structure of this formula, one from the Materials Project in space group Pnma, lies 30 meV per atom below the crystal."]}, "run_times": {"this_property": ["Our DFT code, r²SCAN DFPT permittivity and Born charges with their ground state (2 atoms, 9×9×9 k-mesh, 9×9×9 k-mesh for the density and further k-points of its own for the field's response): 6 s on 4 vCPUs (AMD EPYC).", "pydefect, image-charge correction: 3 s on 4 vCPUs (AMD EPYC).", "Its runs, timed or not, include those on its reference."]}}